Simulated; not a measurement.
{"formula": "LaTiS3", "space_group": "Pnma", "property": "band gap", "method": {"name": "HSE06, without phonons or spin–orbit coupling", "program": "dft", "known_error": "In our tests on 44 magnetic insulators of 3d metals, HSE06 missed the measured gap, mostly an edge of absorption, by 0.7 eV on average, and was usually too wide."}, "notes": ["Whether the gap is direct is judged in the zone of the magnetic cell, which is 4 times as large as the crystal's primitive cell and folds its bands.", "HSE06 can hold up moments and open a false gap in a compound that is really a metal, as many with one d electron or a mixed valence are.", "The remaining notes are on the crystal's structure and ground state.", "r²SCAN can choose the wrong magnetic order, or give one to a crystal that really has none."], "caution": "The crystal's structure or ground state is in some doubt; see the notes after the results.", "values": {"band_gap_eV": 1.25, "gap_type": "direct", "least_direct_gap_eV": 1.25, "sizes_of_the_largest_moments_within_atomic_spheres_μB": {"Ti": 0.74}}, "structure": {"cell": {"a": 7.988, "b": 3.814, "c": 13.363}, "sites": [["La", "4c", 0.0811, 0.25, 0.1703], ["Ti", "4c", 0.3533, 0.25, 0.9495], ["S", "4c", 0.2014, 0.25, 0.789], ["S", "4c", 0.3347, 0.25, 0.5076], ["S", "4c", 0.4742, 0.25, 0.1131]], "relaxed_in": "r²SCAN", "starting_structure": "a calculated one from the Materials Project"}, "ground_state": {"method": "r²SCAN", "program": "dft", "energy_above_hull_meV_per_atom": 15, "band_gap_eV": 0.19, "magnetic_order": "antiferromagnetic"}, "notes_on_the_results": {"notes": ["The remaining notes are on the crystal's structure and ground state.", "In its magnetic order, a distortion shifts atoms by up to 0.10 Å, which is averaged out in the structure that is given.", "Calculated moments can open a gap as narrow as this crystal's in one that is really a metal, as r²SCAN's do in TaSe₂, though a real gap may also be wider."]}, "run_times": {"this_property": ["HSE06 single point with band energies, 2 runs (80 atoms, 4 k-points, spin-polarised): 3.5 min (bands at 2 k-points) and 5.0 min (bands at 5 k-points) on 32 vCPUs (AMD EPYC)."]}}